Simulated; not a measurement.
{"formula": "ZnAuF6", "space_group": "R-3", "property": "orbital make-up of the electronic states", "method": {"name": "r²SCAN, with Löwdin's projections of the states", "program": "our DFT code", "known_error": "In our tests on 61 crystals, our DFT code and VASP agreed within 0.05 eV on a centre and 1 point on a share nine times in ten, but another choice of orbitals often changes a share by 10 to 60% of itself, and typically moves a centre by 0.1 eV, or by 0.3 for an early metal's d and 0.7 for a metal's p."}, "notes": ["Our DFT code projects the states on free atoms' orbitals, made orthogonal by Löwdin's method, and our own script averages over energy, so counts and shares are approximate.", "A shell's centre is the mean energy of the middle 80% of its filled states, over all its element's atoms, and its marks are the means around their 10% and 90% points. Its count includes its share of the bonds, so a formally empty shell has one too.", "What a shell has below the lowest energy that is counted, as in the 2s bands of N, O and F, is left out, so its count can be short.", "In our tests against measurement (in arXiv:1505.05245 and arXiv:2007.11150), r²SCAN put the d states of Zn and Cd 1.6 to 3.2 eV too high.", "Energies are from the valence-band top, and states are counted down to −12 eV, or −17 for Zn 3d. A shell may have gaps between its marks, so its centre is a mean and needn't be a level. Weight in a distant band can pull a mark far out, and the centre too.", "The shares of the highest filled and the lowest empty state are means over any states that are degenerate with them. Those within 0.3 eV can differ, since a flatter band nearby can outweigh that state.", "The rest of the states lies in shells that aren't named, such as most elements' outer s, or in no orbital, as between the atoms. Most metals' empty p shells aren't projected on, so their neighbours' counts and shares take in part of that weight.", "These states are calculated without spin–orbit coupling, which would split Au 5d.", "The remaining notes are on the crystal's structure and ground state.", "r²SCAN can choose the wrong magnetic order, or give one to a crystal that really has none."], "caution": "The crystal's structure or ground state is in some doubt; see the notes after the results.", "values": {"filled_shells": {"Zn 3d": {"electrons_per_atom": 9.9, "centre_eV": -4.14, "lower_mark_eV": -5.7, "upper_mark_eV": -2.0}, "Au 5d": {"electrons_per_atom": 8.3, "centre_eV": -4.76, "lower_mark_eV": -7.5, "upper_mark_eV": -1.3}, "F 2p": {"electrons_per_atom": 5.6, "centre_eV": -3.56, "lower_mark_eV": -6.5, "upper_mark_eV": -1.6}}, "shares_within_0.3_eV_of_the_valence_band_top_percent": {"F 2p": 55, "Au 5d": 37, "Zn 3d": 5, "the rest": 4}, "shares_within_0.3_eV_of_the_conduction_band_bottom_percent": {"F 2p": 48, "Au 5d": 46, "Zn 3d": 1, "the rest": 5}, "shares_of_the_highest_filled_state_percent": {"F 2p": 55, "Au 5d": 33, "Zn 3d": 8, "the rest": 4}, "shares_of_the_lowest_empty_state_percent": {"Au 5d": 48, "F 2p": 46, "Zn 3d": 1, "the rest": 6}}, "structure": {"cell": {"a": 5.042, "c": 14.088}, "sites": [["Zn", "3a", 0, 0, 0], ["Au", "3b", 0, 0, 0.5], ["F", "18f", -0.0009, 0.3504, 0.7495]], "relaxed_in": "r²SCAN", "starting_structure": "a calculated one from the Alexandria database"}, "ground_state": {"method": "r²SCAN", "program": "our DFT code", "energy_above_hull_meV_per_atom": 48, "magnetic_order": "antiferromagnetic"}, "notes_on_the_results": {"notes": ["The remaining notes are on the crystal's structure and ground state.", "In its magnetic order, a distortion strains the crystal by up to 2.6% and shifts atoms by up to 0.10 Å, which is averaged out in the structure that is given.", "Without a U, the gap in r²SCAN of a compound with moments on an open d shell can be several times too narrow."]}, "run_times": {"this_property": ["Our DFT code, r²SCAN single point with density of states (16 atoms, 168 k-points, 1,008-point k-mesh for the density of states, spin-polarised): 84 s on 16 vCPUs (Intel Xeon)."]}}